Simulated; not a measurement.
{"formula": "Pb2GaAlS5", "space_group": "Cmc2_1", "property": "electric field gradients and quadrupole couplings", "method": {"name": "r²SCAN", "program": "dft", "known_error": "In our tests on 74 crystals, 83 quadrupole couplings of various elements lay typically 10% from the measured ones, and within 25% four times in five, though small ones can be far off."}, "notes": ["The gradients are for atoms at rest. Vzz is the tensor's principal value of largest size. A coupling is the size of eQVzz/h, for the isotope's tabulated quadrupole moment Q (Stone, IAEA, INDC(NDS)-0833, 2021). A site's number counts its element's sites in the structure's order.", "Spin–orbit coupling is left out, which can move the gradients at and beside Pb. In our tests it moved some heavy elements' by next to nothing, and Bi's in Bi₂Se₃ by over half.", "We haven't compared a gradient at Pb1 and Pb2 with measurement, so the known error doesn't cover it.", "The remaining notes are on the crystal's structure and ground state.", "Without spin–orbit coupling, the gap in r²SCAN of a compound of Pb, Bi or Po can be far wider than the real one, as it is in PbTe and Bi₂Te₃.", "With spin–orbit coupling a gap in r²SCAN is usually too narrow, so it needn't be nearer the real one than the gap without."], "structure": {"cell": {"a": 3.717, "b": 17.232, "c": 12.631}, "sites": [["Pb", "4a", 0, 0.1276, 0], ["Pb", "4a", 0, 0.1329, 0.3513], ["Ga", "4a", 0, 0.4403, 0.114], ["Al", "4a", 0, 0.2039, 0.7081], ["S", "4a", 0, 0.0548, 0.7216], ["S", "4a", 0, 0.294, 0.337], ["S", "4a", 0, 0.3097, 0.0772], ["S", "4a", 0, 0.3422, 0.693], ["S", "4a", 0, 0.4924, 0.4647]], "relaxed_in": "r²SCAN", "starting_structure": "a calculated one from the Alexandria database"}, "values": {"sites": {"Pb1": {"Vzz_1e21_V_per_m2": 26.2, "asymmetry": 0.16}, "Pb2": {"Vzz_1e21_V_per_m2": -19.8, "asymmetry": 0.39}, "Ga": {"Vzz_1e21_V_per_m2": -4.7, "asymmetry": 0.41, "isotope": "69Ga", "quadrupole_coupling_size_MHz": 19.4, "highest_NQR_line_MHz": 9.99}, "Al": {"Vzz_1e21_V_per_m2": 0.36, "asymmetry": 0.47, "Vzz_axis": "at 89° to its shortest bond (to S)", "isotope": "27Al", "quadrupole_coupling_size_MHz": 1.28, "highest_NQR_line_MHz": 0.37}, "S1": {"Vzz_1e21_V_per_m2": 6.6, "asymmetry": 0.63, "isotope": "33S", "quadrupole_coupling_size_MHz": 11.1, "highest_NQR_line_MHz": 5.9}, "S2": {"Vzz_1e21_V_per_m2": 2.91, "asymmetry": 0.33, "isotope": "33S", "quadrupole_coupling_size_MHz": 4.89, "highest_NQR_line_MHz": 2.49}, "S3": {"Vzz_1e21_V_per_m2": -3.75, "asymmetry": 0.71, "isotope": "33S", "quadrupole_coupling_size_MHz": 6.29, "highest_NQR_line_MHz": 3.39}, "S4": {"Vzz_1e21_V_per_m2": 3.08, "asymmetry": 0.09, "isotope": "33S", "quadrupole_coupling_size_MHz": 5.17, "highest_NQR_line_MHz": 2.59}, "S5": {"Vzz_1e21_V_per_m2": 7.07, "asymmetry": 0.52, "isotope": "33S", "quadrupole_coupling_size_MHz": 11.9, "highest_NQR_line_MHz": 6.19}}}, "ground_state": {"method": "r²SCAN", "program": "dft", "energy_above_hull_meV_per_atom": 50, "magnetic_order": "none"}, "notes_on_the_results": {"notes": ["By Löwdin's projections, Al's p orbital along the axis of Vzz holds 0.55 electrons, and the two across it 0.55 each on average. These counts move charge from anions to cations, so they compare only between sites with like neighbours, and to about 0.03 electron. In our tests an imbalance of under 0.2 electron followed the gradient poorly."]}, "run_times": {"this_property": ["r²SCAN single point with electric field gradients (18 atoms, 120 k-points): 90 s on 4 vCPUs (Intel Xeon).", "r²SCAN single point (18 atoms, 120 k-points): 56 s on 4 vCPUs (Intel Xeon).", "Together these used 9.7 vCPU-minutes."]}}